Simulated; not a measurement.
{"formula": "MgHgSe2", "space_group": "Cm", "property": "electronic permittivity and Born charges", "method": {"name": "HSE06 perturbation theory, with the ions held, on the structure from r²SCAN+rVV10", "program": "dft", "known_error": "In our tests of HSE06 on 19 crystals without moments, the electronic permittivity was typically 2% from the measured one, and at worst 35% too low."}, "notes": ["The indices and the reflectance, at normal incidence, hold well below the gap and above the vibrations, and the polarisability is by Clausius and Mossotti's relation. A single permittivity is a mean over directions, and the single index and the reflectance follow from the mean electronic permittivity. The principal indices are listed lowest first, and the birefringence is their spread.", "Tensors have x along a and y in the plane of a and b, and a Born tensor is that of the atom at its site's listed position, with a row for each direction of the field. An element's sites are numbered in the structure's order.", "The structure's stability wasn't tested in HSE06.", "The values leave out spin–orbit coupling.", "The remaining notes are on the crystal's structure and ground state.", "Without spin–orbit coupling, a narrow gap in r²SCAN+rVV10 of a compound of Sb, Te, Hg or Tl can be too wide as well as too narrow."], "caution": "Some of these results are doubtful; see the notes after them.", "values": {"electronic_permittivity": 6.22, "refractive_index": 2.49, "principal_refractive_indices": [2.462, 2.48, 2.538], "birefringence": 0.076, "reflectance_below_the_gap": 0.183, "electronic_polarisability_Å3_per_formula_unit": 16.6, "electronic_permittivity_tensor": [[6.14, 0, -0.03], [0, 6.44, 0], [-0.03, 0, 6.07]], "born_charges_e": [{"site": "Mg1", "mean": 1.95, "tensor": [[1.87, 0, 0.39], [0, 1.89, 0], [-0.25, 0, 2.09]]}, {"site": "Mg2", "mean": 1.96, "tensor": [[1.98, 0, -0.3], [0, 1.77, 0], [0.27, 0, 2.13]]}, {"site": "Hg1", "mean": 2.62, "tensor": [[2.65, 0, -0.35], [0, 2.79, 0], [0.19, 0, 2.41]]}, {"site": "Hg2", "mean": 2.62, "tensor": [[2.62, 0, 0.26], [0, 2.82, 0], [-0.23, 0, 2.42]]}, {"site": "Se1", "mean": -2.36, "tensor": [[-2.16, 0, 0.03], [0, -2.63, 0], [-0.12, 0, -2.29]]}, {"site": "Se2", "mean": -2.39, "tensor": [[-2.32, 0, -0.04], [0, -2.61, 0], [0, 0, -2.24]]}, {"site": "Se3", "mean": -2.23, "tensor": [[-2.43, 0, 0.02], [0, -2.01, 0], [0.06, 0, -2.24]]}, {"site": "Se4", "mean": -2.18, "tensor": [[-2.21, 0, 0], [0, -2.03, 0], [0.09, 0, -2.29]]}]}, "structure": {"cell": {"a": 14.17, "b": 4.289, "c": 7.339, "beta": 100.29}, "sites": [["Mg", "2a", 0, 0, 0], ["Mg", "2a", 0.2525, 0, 0.7483], ["Hg", "2a", 0.5027, 0, 0.5032], ["Hg", "2a", 0.75, 0, 0.2372], ["Se", "2a", 0.0693, 0, 0.7], ["Se", "2a", 0.3118, 0, 0.4379], ["Se", "2a", 0.5585, 0, 0.1754], ["Se", "2a", 0.8164, 0, 0.9197]], "relaxed_in": "r²SCAN+rVV10", "starting_structure": "a calculated one from the Alexandria database"}, "ground_state": {"method": "r²SCAN+rVV10", "program": "dft", "energy_above_hull_meV_per_atom": 35, "magnetic_order": "none"}, "notes_on_the_results": {"notes": ["Those differ slightly, which adds to the error of any difference between the runs, and can by itself fail a check.", "The field's first k-mesh was too coarse, so HSE06's response is from a finer one.", "Where the gap without exact exchange is narrow or closed, as it is here, HSE06's electronic permittivity can be far off."]}, "run_times": {"this_property": ["HSE06 single point (8 atoms, 36 k-points): 11 s on 16 vCPUs (AMD EPYC).", "HSE06 DFPT permittivity and Born charges with their ground state (8 atoms, 36 k-points): 6.9 min on 16 vCPUs (AMD EPYC).", "r²SCAN DFPT permittivity and Born charges with their ground state (8 atoms, 36 k-points): 45 s on 16 vCPUs (AMD EPYC).", "r²SCAN DFPT permittivity and Born charges with their ground state (8 atoms, 120 k-points, 945-point k-mesh for the density and further k-points of its own for the field's response): 2.2 min on 16 vCPUs (AMD EPYC).", "HSE06 DFPT permittivity and Born charges with their ground state (8 atoms, 128 k-points, further k-points of its own for the field's response): 14 min on 32 vCPUs (Intel Xeon).", "Together these used 10 vCPU-hours."]}}